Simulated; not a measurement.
{"formula": "Nb2WMo2", "space_group": "Cmcm", "property": "optical response and colour of a metal", "method": {"name": "r²SCAN", "program": "dft", "known_error": "In our tests on 21 metals, its reflectance near 633 nm missed the measured one by 4 percentage points in the median, but by 19 to 28 in copper, TiN and AuAl₂, and in an earlier test by 38 in VN."}, "notes": ["The spectrum is that of independent particles, without local fields or spin–orbit coupling. The free electrons' damping isn't calculated, but taken as 0.1 eV. The transitions between bands are smeared by 0.1 eV, and their lifetimes, which would smooth peaks and dips, are left out.", "A reflectance is a flat surface's at normal incidence, and the colour is that of its mirror reflection in daylight. They and ε are means over polarisations. The film is free-standing and has that mean ε, and the sunlight is AM1.5G. The sphere is far smaller than the wavelength, and a value for a range is a mean over photon energy.", "The lowest plasmon is taken as the first energy at which ε₁ rises through zero with an ε₂ under 2, or under 5 if that zero is sharp. The strongest peak of energy loss can lie far higher. Over 8 eV ε₁ often grazes zero, so the plasmon can be many eV wide, and another zero could have counted. Its energy hasn't been tested against measurement."], "structure": {"cell": {"a": 3.206, "b": 22.651, "c": 4.552}, "sites": [["Nb", "4c", 0, 0.05, 0.25], ["Nb", "4c", 0, 0.8496, 0.25], ["W", "4c", 0, 0.6531, 0.25], ["Mo", "4c", 0, 0.2487, 0.25], ["Mo", "4c", 0, 0.449, 0.25]], "relaxed_in": "r²SCAN", "starting_structure": "a calculated one from the Alexandria database"}, "values": {"unscreened_plasma_energy_of_free_electrons_eV": 7.14, "least_unscreened_plasma_energy_over_polarisations_eV": 5.99, "polarisation_of_plasmon_and_onset": "along c", "lowest_plasmon_eV": 10.79, "interband_onset_eV": null, "reflectance_percent": {"450 nm": 58, "550 nm": 57, "633 nm": 61, "650 nm": 62}, "permittivity_at_633_nm": {"ε1": -4.4, "ε2": 25}, "interband_ε2": {"0.5 eV": 56, "0.75 eV": 49, "1 eV": 31, "1.25 eV": 34, "1.5 eV": 33, "2 eV": 24, "3 eV": 20, "5 eV": 23}, "plasmonic_quality_−ε1/ε2_at_633_nm": 0.17, "colour_CIELAB": {"L*": 81, "a*": 2, "b*": 0, "C*": 2}, "sunlight_absorbed_by_an_opaque_piece_percent": 33, "daylight_through_a_10_nm_film_percent": 17, "width_of_hyperbolic_range_eV": 0.0, "absorption_of_a_small_sphere_in_water_um2_per_um3": {"400 to 700 nm": 11, "700 to 1350 nm": 3.8}, "mean_interband_ε2_from_800_to_2500_nm": 39}, "ground_state": {"method": "r²SCAN", "program": "dft", "energy_above_hull_meV_per_atom": 23, "magnetic_order": "none"}, "notes_on_the_results": {"notes": ["The free electrons' plasma energy is 7.14 eV (7.6 along a, 6.0 along b and 7.7 along c). The plasmon is given for light polarised along c, where the crystal conducts best. That polarisation's ε₁ first rises through zero at 2.21 eV, but with an ε₂ of 24 that is too damped to count as a plasmon. The lowest zero that is sharp, or has little loss, is the plasmon at 10.79 eV.", "Up to 8 eV, the mean ε₂ of the transitions between bands has a local peak of 23 at 4.8 eV. For light polarised along c, the ε₂ of the transitions between bands is already over 1 at 0.3 eV, the lowest energy that is looked at, so no onset is given. A clear window, in which it stays under 1 just above the plasmon, is looked for only where the plasmon lies under 5 eV.", "At 633 nm, depending on the polarisation, it reflects 62% along a, 61% along b and 59% along c, a contrast of 3 points.", "The absorption of a small sphere of it in water has no strong, clear peak between 0.5 and 5 eV, but rises to 23 μm² per μm³ by 5 eV. The sphere's plasmon needs ε₁ near −3.5 and a small ε₂.", "From 2.21 eV to 2.59 eV, ε₁ is negative for one polarisation and positive for another, and that is the widest of several such stretches. But to count as hyperbolic it has to be larger in size than ε₂ in both, and no such range is 0.05 eV wide. Within that stretch it comes nearest at 2.44 eV, where ε is 0.91 + 25i along a, −1.5 + 26i along b and −0.38 + 25i along c."]}, "run_times": {"this_property": ["r²SCAN single point with independent-particle optics (10 atoms, 450 k-points, 225-point k-mesh for the optics, 170 bands, k·p interpolation between the k-points): 3.0 min on 4 vCPUs (AMD EPYC)."]}}